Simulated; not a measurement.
{"step": "CH2N* → HCN* + H*", "face": "CoSi(100)", "about": "Part of a network of reactions for the thermal atomic layer deposition of CoSi on itself. The slab was cut from the crystal at rev-vdW-DF2's lattice (a = 4.419 Å), and is 7.5 Å thick, with its lowest 50% of atoms held and Co and Si outermost. In rev-vdW-DF2 it had the lowest surface energy, by only 1 to 3%, of 29 endings of 6 low-index faces that aren't polar, each in its smallest cell, at chemical potentials midway between those of the film's equilibria with its two neighbouring solids. In rev-vdW-DF2's tests of this slab with Cl, CO and an adatom, a finer k-mesh than the energies' moved an energy of adsorption by up to 0.008 eV (0.5%), a wider cell (where the site was the same) by 0.005 eV (0.3%), and more held layers by 0.01 eV (0.7%), where the percentages are of those energies' mean size. The clean slab has no moment in rev-vdW-DF2, but r²SCAN+rVV10 has a magnetic state that is 20 meV an atom lower, which isn't used.", "method": "Plane-wave PAW DFT in our DFT code. rev-vdW-DF2 made the structures and vibrations, from starts that learned potentials proposed, and r²SCAN+rVV10, optB88-vdW and RPBE are single points on those structures. optB88-vdW is close kin to rev-vdW-DF2, so their agreement shows little, and RPBE has no dispersion, so it binds large fragments too weakly. A star marks what is adsorbed. Each fragment is alone in its cell on a clean face, where a film that grows is crowded and rough. Energies are electronic, with no zero-point energy unless they say so. The slab is Co48Si48, with its lowest 48 atoms held, in a cell of 1.17 nm² by 25 Å, with a dipole correction. Its k-mesh is 2×2 shifted for structures and 3×3 for energies, which are extrapolated from a Gaussian smearing of 0.2 eV. Each energy had a search for lower electronic states. rev-vdW-DF2's also tested for a magnet, and the other methods have spin only where it found one. Wavenumbers are with the slab held still, so by the reduced mass the stretch of a bond to one of its atoms is too low, by up to about half where that atom is much the lighter. Reactants and products are each at their lowest found, and apart, from runs that aren't among those timed here. Atoms count as bonded within 1.22 times the sum of their covalent radii plus 0.1 Å, and hollows of different stacking aren't told apart.", "search": "The learned potential PET-MAD began 18 scans and 40 guesses with the bonds half made, and refined the lowest, which it also tried at 24 other places. Another learned potential climbed from 32 copies of the lowest tops. DFT tried 4 of the lowest paths, and a lower one may exist. Moves between sites and conformers are taken to be faster than the step. One calculator jumped between all these structures, which is the likely cause of any warning on its trajectory's energy.", "known_errors": ["Against 15 barriers of small molecules on Ru, Rh, Ir and NiAl, derived from measurements (three are those of functionals that match molecular beams, one of them RPBE), the mean absolute error was 0.41 eV (46% of the mean size) in rev-vdW-DF2, 0.50 (55%) in r²SCAN+rVV10, 0.35 (39%) in optB88-vdW and 0.16 (18%) in RPBE. On average rev-vdW-DF2 put the 7 from the gas 0.56 eV (77%) too low, the 5 splittings on the surface 0.29 eV (31%) too low and the 3 recombinations 0.28 eV (22%) too high. In rev-vdW-DF2, 29 differences between them of over 0.2 eV (0.87 on average) were 58% off, and 86% had the right sign. So rev-vdW-DF2 missed our pass mark (0.2 eV and 25%, with differences under 50% off and 85% right in sign). RPBE met it. Trends between faces are barely tested. No measured case had a halogen, a precursor or a large ligand, or was on Mo or a silicide.", "A random 162 steps were searched again on PET-MAD alone, about three times as hard and from another seed. In rev-vdW-DF2 its top was over 0.1 eV lower (about 14% of a typical barrier) in 24, and that much higher in 11. Only 10 of the lower ones were converged saddles that lead to the products, and those were at most 0.5 eV lower.", "As a test of the program alone, VASP made r²SCAN+rVV10 single points on the same structures for 1099 steps of smaller fragments without spin. Its barriers differed from our DFT code's by a mean 0.004 eV (0.6% of their mean size), and by at most 0.03."], "outcome": "The top is a saddle that was converged on DFT's forces, with a negative curvature along its mode. DFT relaxations from its two sides gave the structures before and after it. Those could stop at 0.05 eV/Å, so either may be a shelf and no true minimum.", "top_above_the_reactants_eV": {"rev-vdW-DF2": 0.99, "r²SCAN+rVV10": 1.12, "optB88-vdW": 1.01, "RPBE": 0.89, "range": "0.23 eV, 23% of their mean size (0.13 eV without RPBE)"}, "reaction_energy_eV": {"rev-vdW-DF2": 0.52, "r²SCAN+rVV10": 0.46, "optB88-vdW": 0.56, "RPBE": 0.44, "range": "0.12 eV, 24% of their mean size (0.10 eV without RPBE)", "signs": "agree"}, "rates": {"about": "By transition-state theory, at kT/h over the highest in free energy of the top and the two sides, with no tunnelling, diffusion or count of equivalent paths. Where two fragments meet, a constant is per site, and is to be multiplied by both coverages. The adsorbate's atoms vibrate harmonically on a rigid slab, with imaginary modes and those under 50 cm⁻¹ raised to that, which understates the entropy of what is loosely bound.", "°C": [200, 300, 400], "forward": {"rev-vdW-DF2_zero_point_change_to_the_top_eV": -0.22, "rev-vdW-DF2_prefactor_over_the_top_at_300_°C_per_s": "2.9e+13", "log10_rate_constant_per_s": {"rev-vdW-DF2": [5.0, 6.6, 7.7], "r²SCAN+rVV10": [3.7, 5.5, 6.8], "optB88-vdW": [4.9, 6.5, 7.6], "RPBE": [6.2, 7.5, 8.5], "range": [2.5, 2.0, 1.7], "range_without_RPBE": [1.3, 1.1, 0.9]}}, "backward": {"rev-vdW-DF2_zero_point_change_to_the_top_eV": -0.06, "rev-vdW-DF2_prefactor_over_the_top_at_300_°C_per_s": "1.1e+13", "log10_rate_constant_per_s": {"rev-vdW-DF2": [8.6, 9.4, 10.0], "r²SCAN+rVV10": [6.6, 7.8, 8.6], "optB88-vdW": [8.8, 9.6, 10.2], "RPBE": [8.8, 9.6, 10.2], "range": [2.2, 1.8, 1.6], "range_without_RPBE": [2.2, 1.8, 1.6]}}}, "in_rev-vdW-DF2": {"apart": {"CH2N*": "C to 1 Co; N to 1 Co and 2 Si", "HCN*": "C to 1 Co; N to 1 Co and 1 Si", "H*": "H to 1 Co and 1 Si"}, "along_the_path": {"before": {"eV_against_the_top_on_the_structures_mesh": -0.4, "parting_C1–H2_Å": 1.12, "bonded": "N to 1 Co"}, "top": {"eV_against_the_top_on_the_structures_mesh": 0.0, "parting_C1–H2_Å": 1.64, "bonded": "H to 1 Co; N to 1 Co"}, "after": {"eV_against_the_top_on_the_structures_mesh": -0.39, "parting_C1–H2_Å": 4.32, "bonded": "H to 1 Co; N to 1 Co"}}, "at_the_top": {"bonds_to_the_slab_Å": {"H2–Co(s)": [1.66], "N4–Co(s)": [1.84]}, "own_bonds_Å": {"C1–H3": 1.08, "C1–N4": 1.2}, "bader_charge_e": -0.39, "bader_charges_e": {"C1": 0.78, "H2": -0.14, "H3": 0.16, "N4": -1.2}, "work_function_eV": {"clean": 4.79, "with_it": 4.48}, "d_band_centre_of_the_bonded_atoms_when_clean_eV": -1.05, "largest_move_of_a_slab_atom_Å": 0.19, "wavenumbers_cm-1": "523i 111 254 332 383 450 499 664 802 1086 1874 3188", "structure_Å": "C1 0.00 0.00 2.34; H2 0.95 0.91 1.36; H3 0.30 0.29 3.34; N4 -0.74 -0.71 1.73; Co(s) 1.63 1.71 0.07; Co(s) -1.33 -1.31 0.09"}}, "run_times": ["a search for a fragment's poses with the learned potential PET-MAD (100 atoms): 250 s on 16 vCPUs (AMD EPYC).", "a search for a step's saddles with the learned potential PET-MAD (100 atoms): 741 s on 16 vCPUs (AMD EPYC).", "rev-vdW-DF2 search for a saddle and its ends in our DFT code, with the learned potential PET-MAD choosing the steps, 2 runs (100 atoms): 678 to 1,062 s each on 16 vCPUs (AMD EPYC).", "rev-vdW-DF2 relaxation of a slab in our DFT code (96 atoms): 26 s on 16 vCPUs (AMD EPYC).", "rev-vdW-DF2 single point on a slab in our DFT code, with a search for lower electronic states, 3 runs (96 to 100 atoms): 18 to 591 s each on 16 vCPUs (AMD EPYC).", "r²SCAN+rVV10 single point on a slab in our DFT code, with a search for lower electronic states, 2 runs (96 to 100 atoms): 173 to 222 s each on 16 vCPUs (AMD EPYC).", "optB88-vdW single point on a slab in our DFT code, with a search for lower electronic states, 2 runs (96 to 100 atoms): 42 to 71 s each on 16 vCPUs (AMD EPYC).", "RPBE single point on a slab in our DFT code, with a search for lower electronic states, 2 runs (96 to 100 atoms): 36 to 66 s each on 16 vCPUs (AMD EPYC).", "searches for saddles and their ends with a learned potential, and not DFT (100 atoms): 22 s on one shared H100.", "rev-vdW-DF2 force constants of an adsorbate by finite differences in our DFT code (100 atoms): 522 s on 16 vCPUs (AMD EPYC)."]}